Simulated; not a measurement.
{"material": "amorphous SiO₂/largely crystalline HfO₂ with an oxide layer of 50% Bi and 50% Zr", "family": "dipole layers between amorphous silica and largely crystalline hafnia", "design": {"dopant": "Bi", "codopant": "Zr", "share": 50}, "added_cations_1e14_per_cm2": {"Bi": 3.63, "Zr": 3.63}, "method": "Learned potentials made this structure. NEP89 quenched the two films, and PET-MAD relaxed them, and then, with every mass set to 25 u, melted the middle of the stack at 5000 K, held it at 3200 K for 4.5 ps, cooled it to 1400 K in 9 ps and then to 100 K, and relaxed it. r²SCAN at 500 eV (PAW, Γ point, dipole correction) then relaxed it for up to 12 steps, towards 0.12 eV/Å. Atoms tagged 0 stayed where the potentials put them, and those tagged 2 moved as one body. The undoped stacks' and crystalline oxides' values were calculated beforehand in the DFT code, with the same PAW files. A threshold shift is the vacuum step of a blank, which is the same stack with a layer of HfO₂, less this stack's.", "check_against_measurements": "This method missed its check: for six elements, differences between mean shifts were 0.32 V off, where 0.25 was allowed and predicting no change gives 0.44. That supports a large change's direction, and not its size. The other quantities are unchecked. No measured shift was compared for Bi. No measured shift was compared for Zr.", "limits": "There is no silicon channel, gate metal or fixed charge, and the layer was put at the interface by hand. The potentials have no explicit long-range electrostatics. PET-MAD's energies favour large dipoles more than r²SCAN's do, so it probably exaggerates differences between layers. The slab's free faces can set its gap. The melt's height is fixed by an assumed volume for each oxide, which the added thickness mostly repeats.", "note": "This is one small glass. Its step scatters from glass to glass by 0.6 to 1.2 V, depending on the layer, so only the mean of many is a prediction. A state's shares are as the DFT code divides it among the atoms, and another division would give other shares.", "zero_of_the_shifts": "The blank only adds HfO₂ to HfO₂, which should shift nothing, yet its vacuum step lies 0.26 ± 0.05 V from that of the stack with no layer, for an unknown cause. So the zero of these shifts is unsure by about that much, and those from the blank were mostly more negative than the measured ones.", "threshold_shift_of_all_cells_V": {"mean": -0.333, "standard_error": 0.068, "cells": 127, "mean_from_the_stack_with_no_layer": -0.069}, "r2SCAN": {"vacuum_step_hafnia_less_silica_eV": -1.311, "slab_gap_eV": 3.928, "highest_filled_state_shares": {"Si": 0.02, "O": 0.76, "Hf": 0.01, "Zr": 0.01, "Bi": 0.2}, "lowest_empty_state_shares": {"Si": 0.01, "O": 0.45, "Hf": 0.08, "Zr": 0.07, "Bi": 0.39}, "threshold_shift_V": -0.711, "largest_force_left_eV_per_angstrom": 0.106, "dopants": {"Bi": {"effective_coordination_number": 3.82, "oxygen_bond_angstrom": 2.203, "share_of_its_oxygens_on_Si": 0.5, "share_of_its_oxygens_on_Hf": 0.36}, "Zr": {"effective_coordination_number": 5.85, "oxygen_bond_angstrom": 2.107, "share_of_its_oxygens_on_Si": 0.27, "share_of_its_oxygens_on_Hf": 0.68}}, "Si_O_Si_bridges": 42, "oxygens_on_one_Si": 12, "O_O_bonds": 0}, "structure_from_the_learned_potentials": {"cell_angstrom": [10.5, 10.5, 30.0], "elements": "Si O Si O Si O Si Si O O O Si O Si O O O Si O O O O Si O Si O O O O Si O O O O O O Si Si Si Si Si O O O O O Si O O O O O O O O O Si O O O Si Si O O O Si O Si O O Si Si O O Hf Hf O O Hf O Hf O O O O Hf Hf O Hf O Hf O O Hf O O O O O Hf O Hf O O O O Hf O O O O Hf O O Hf O O Hf Hf O O Hf O Hf Hf O Hf O O O Hf O O O Hf O O O O O O Hf Hf O O O O Zr Bi Zr Bi O Zr Bi O O O O O O Zr O O O Bi O", "tags": "0101000011111101111111011001100100101110100001111000001000010100110100101212211221211221122211122111212111112212111122111222121212212212221212221111111111111111111111", "positions_angstrom": [[3.743, 9.258, 7.572], [6.364, 4.688, 9.873], [0.996, 9.025, 6.73], [5.65, 2.718, 11.237], [5.669, 6.847, 7.738], [3.729, 0.395, 7.785], [1.188, 6.043, 6.411], [9.689, 3.949, 6.179], [6.606, 0.428, 11.943], [2.835, 9.228, 13.413], [0.473, 7.636, 16.83], [8.741, 1.035, 9.615], [3.915, 7.973, 11.535], [2.061, 5.016, 10.858], [6.398, 7.084, 9.163], [9.45, 6.717, 13.179], [0.9, 5.79, 14.748], [8.857, 7.53, 11.945], [0.591, 4.588, 10.129], [7.389, 2.658, 13.189], [7.692, 6.485, 11.353], [1.858, 4.73, 12.464], [3.985, 4.706, 6.532], [3.888, 8.511, 17.09], [1.412, 4.406, 14.011], [5.349, 4.508, 5.606], [6.988, 3.467, 7.44], [8.416, 2.032, 10.87], [2.506, 3.693, 14.977], [10.188, 5.199, 8.845], [9.614, 4.097, 7.807], [0.017, 3.478, 13.988], [8.946, 6.193, 9.129], [3.477, 3.138, 6.771], [2.168, 6.571, 10.433], [4.702, 2.614, 8.852], [7.38, 6.006, 9.844], [6.899, 9.756, 13.039], [5.029, 3.657, 10.07], [4.295, 1.884, 7.468], [0.912, 6.151, 16.347], [2.595, 9.152, 6.422], [4.532, 5.652, 7.782], [8.241, 4.316, 5.474], [0.747, 9.041, 8.341], [3.542, 4.316, 10.456], [4.097, 8.254, 13.13], [5.579, 8.867, 13.227], [9.433, 10.176, 10.185], [8.18, 1.117, 6.436], [0.695, 7.567, 6.064], [9.844, 1.242, 8.445], [0.072, 10.287, 6.242], [0.232, 5.026, 5.593], [1.535, 9.158, 10.758], [2.716, 5.594, 6.007], [6.854, 4.629, 6.288], [5.634, 1.477, 6.655], [7.288, 1.22, 8.846], [2.486, 5.776, 16.693], [9.772, 1.103, 6.794], [7.013, 1.996, 11.775], [5.046, 8.304, 7.235], [3.22, 8.6, 8.965], [8.136, 8.877, 12.487], [0.133, 9.082, 9.925], [6.85, 6.189, 6.798], [2.737, 8.092, 10.429], [0.929, 5.877, 8.022], [10.278, 2.436, 5.995], [2.449, 0.077, 14.209], [7.044, 1.832, 7.35], [5.299, 1.017, 17.06], [3.116, 3.138, 22.513], [5.686, 1.334, 19.106], [1.867, 6.63, 24.1], [5.97, 4.884, 24.523], [9.223, 8.403, 20.81], [2.836, 10.194, 20.386], [0.721, 4.88, 24.526], [1.868, 3.132, 24.1], [4.287, 1.426, 20.839], [8.365, 3.131, 22.514], [7.035, 4.656, 20.485], [1.967, 3.79, 18.617], [9.779, 8.38, 22.996], [7.117, 3.132, 24.1], [6.124, 7.382, 16.975], [3.045, 3.224, 20.384], [0.723, 8.38, 24.52], [4.53, 8.384, 22.995], [5.644, 10.134, 22.71], [1.532, 6.63, 18.983], [5.686, 5.008, 18.969], [10.414, 2.101, 16.688], [0.722, 1.382, 24.523], [8.364, 6.635, 22.513], [9.556, 1.371, 20.893], [2.484, 1.752, 17.366], [5.304, 8.404, 18.778], [3.164, 4.886, 24.472], [8.22, 6.47, 20.458], [0.393, 6.628, 22.71], [9.822, 3.112, 18.938], [4.255, 8.388, 20.711], [1.743, 10.0, 18.414], [8.397, 10.259, 20.353], [1.795, 1.507, 20.174], [0.395, 3.132, 22.709], [3.114, 10.131, 22.512], [4.871, 4.764, 16.833], [9.78, 4.88, 22.997], [7.569, 5.143, 17.935], [4.33, 4.941, 20.806], [0.666, 1.345, 18.439], [9.769, 10.232, 18.787], [8.414, 1.386, 24.471], [1.866, 10.13, 24.097], [0.418, 8.378, 18.844], [1.65, 8.528, 20.527], [7.263, 2.678, 18.517], [9.78, 1.383, 22.996], [5.972, 1.382, 24.525], [7.116, 6.633, 24.099], [8.273, 2.997, 20.371], [3.164, 8.382, 24.47], [2.946, 6.63, 20.411], [3.164, 1.384, 24.465], [6.556, 7.055, 19.645], [8.411, 4.883, 24.468], [4.53, 4.884, 22.996], [9.546, 4.854, 20.855], [8.415, 8.383, 24.472], [8.364, 10.134, 22.514], [0.395, 4.975, 19.269], [5.644, 3.133, 22.711], [3.115, 6.633, 22.513], [5.973, 8.385, 24.522], [6.774, 9.827, 19.14], [0.391, 10.131, 22.71], [8.209, 4.956, 15.444], [4.532, 1.382, 22.994], [7.118, 10.133, 24.101], [5.643, 6.634, 22.708], [1.563, 1.155, 13.412], [1.538, 10.301, 15.565], [3.851, 0.514, 14.925], [4.296, 6.721, 16.235], [6.128, 1.675, 15.027], [3.385, 0.015, 16.888], [10.314, 1.236, 14.719], [4.552, 3.185, 18.901], [8.686, 3.465, 17.074], [8.718, 4.657, 13.412], [9.9, 7.851, 10.733], [4.247, 6.503, 18.778], [1.776, 4.874, 20.808], [4.093, 7.074, 14.266], [10.457, 5.036, 17.121], [7.217, 10.434, 14.474], [3.108, 3.7, 16.926], [7.976, 2.178, 15.853], [9.499, 6.738, 18.932], [4.233, 10.269, 18.919], [8.185, 6.755, 16.739], [7.039, 1.374, 20.648]]}, "structure_after_r2SCAN": {"cell_angstrom": [10.5, 10.5, 30.0], "elements": "Si O Si O Si O Si Si O O O Si O Si O O O Si O O O O Si O Si O O O O Si O O O O O O Si Si Si Si Si O O O O O Si O O O O O O O O O Si O O O Si Si O O O Si O Si O O Si Si O O Hf Hf O O Hf O Hf O O O O Hf Hf O Hf O Hf O O Hf O O O O O Hf O Hf O O O O Hf O O O O Hf O O Hf O O Hf Hf O O Hf O Hf Hf O Hf O O O Hf O O O Hf O O O O O O Hf Hf O O O O Zr Bi Zr Bi O Zr Bi O O O O O O Zr O O O Bi O", "tags": "0101000011111101111111011001100100101110100001111000001000010100110100101212211221211221122211122111212111112212111122111222121212212212221212221111111111111111111111", "positions_angstrom": [[3.743, 9.258, 7.572], [6.421, 4.705, 9.833], [0.996, 9.025, 6.73], [5.682, 2.808, 11.214], [5.669, 6.847, 7.738], [3.729, 0.395, 7.785], [1.188, 6.043, 6.411], [9.689, 3.949, 6.179], [6.876, 0.655, 11.848], [3.027, 9.405, 13.366], [1.014, 7.963, 16.591], [8.753, 1.101, 9.613], [3.944, 8.008, 11.492], [2.121, 5.066, 10.765], [6.398, 7.084, 9.163], [9.549, 6.901, 13.163], [1.335, 6.037, 14.549], [8.895, 7.638, 11.908], [0.618, 4.608, 10.119], [7.565, 3.001, 13.012], [7.745, 6.545, 11.357], [2.043, 4.784, 12.361], [3.985, 4.706, 6.532], [4.406, 8.865, 16.918], [1.773, 4.566, 13.946], [5.349, 4.508, 5.606], [6.988, 3.467, 7.44], [8.509, 2.278, 10.712], [2.94, 3.913, 14.853], [10.188, 5.199, 8.845], [9.614, 4.097, 7.807], [0.388, 3.65, 14.059], [8.946, 6.193, 9.129], [3.477, 3.138, 6.771], [2.15, 6.629, 10.386], [4.702, 2.614, 8.852], [7.404, 6.036, 9.854], [7.048, 9.974, 12.948], [5.06, 3.706, 10.02], [4.295, 1.884, 7.468], [1.402, 6.458, 16.131], [2.595, 9.152, 6.422], [4.532, 5.652, 7.782], [8.241, 4.316, 5.474], [0.747, 9.041, 8.341], [3.59, 4.403, 10.325], [4.264, 8.425, 13.028], [5.69, 9.142, 12.99], [9.484, 10.282, 10.242], [8.18, 1.117, 6.436], [0.695, 7.567, 6.064], [9.844, 1.242, 8.445], [0.072, 10.287, 6.242], [0.232, 5.026, 5.593], [1.55, 9.216, 10.765], [2.716, 5.594, 6.007], [6.854, 4.629, 6.288], [5.634, 1.477, 6.655], [7.288, 1.22, 8.846], [2.957, 6.048, 16.501], [9.772, 1.103, 6.794], [7.144, 2.241, 11.667], [5.046, 8.304, 7.235], [3.22, 8.6, 8.965], [8.222, 8.999, 12.437], [0.152, 9.155, 9.919], [6.85, 6.189, 6.798], [2.737, 8.134, 10.429], [0.929, 5.877, 8.022], [10.278, 2.436, 5.995], [2.808, 0.329, 14.087], [7.044, 1.832, 7.35], [5.692, 1.414, 16.896], [3.658, 3.525, 22.292], [6.176, 1.69, 18.934], [2.409, 7.017, 23.878], [6.512, 5.272, 24.302], [9.741, 8.776, 20.599], [3.342, 10.548, 20.186], [1.263, 5.268, 24.305], [2.41, 3.52, 23.878], [4.822, 1.803, 20.633], [8.907, 3.519, 22.292], [7.557, 5.032, 20.28], [2.437, 4.123, 18.426], [10.321, 8.767, 22.774], [7.659, 3.52, 23.879], [6.648, 7.713, 16.758], [3.546, 3.597, 20.18], [1.265, 8.768, 24.298], [5.072, 8.772, 22.774], [6.186, 10.521, 22.489], [2.043, 6.992, 18.767], [6.202, 5.372, 18.772], [10.804, 2.346, 16.559], [1.264, 1.77, 24.301], [8.906, 7.023, 22.292], [10.096, 1.743, 20.649], [2.934, 2.092, 17.209], [5.834, 8.777, 18.566], [3.706, 5.273, 24.25], [8.741, 6.86, 20.232], [0.935, 7.016, 22.489], [10.3, 3.498, 18.738], [4.787, 8.75, 20.497], [2.241, 10.366, 18.246], [8.916, 10.63, 20.138], [2.327, 1.872, 20.01], [0.937, 3.52, 22.488], [3.656, 10.519, 22.29], [5.38, 5.097, 16.659], [10.322, 5.268, 22.775], [8.09, 5.474, 17.732], [4.857, 5.324, 20.588], [1.13, 1.713, 18.311], [10.271, 10.578, 18.584], [8.956, 1.773, 24.25], [2.408, 10.518, 23.875], [0.936, 8.723, 18.607], [2.172, 8.872, 20.313], [7.731, 3.036, 18.327], [10.322, 1.77, 22.774], [6.514, 1.77, 24.304], [7.658, 7.021, 23.877], [8.774, 3.379, 20.167], [3.706, 8.77, 24.249], [3.463, 7.003, 20.192], [3.706, 1.772, 24.243], [7.058, 7.407, 19.427], [8.953, 5.271, 24.247], [5.072, 5.271, 22.775], [10.067, 5.26, 20.635], [8.957, 8.77, 24.25], [8.906, 10.521, 22.293], [0.896, 5.345, 19.047], [6.186, 3.52, 22.49], [3.657, 7.02, 22.292], [6.515, 8.773, 24.301], [7.282, 10.214, 18.93], [0.933, 10.519, 22.488], [8.593, 5.131, 15.24], [5.074, 1.77, 22.773], [7.66, 10.52, 23.879], [6.185, 7.022, 22.487], [1.912, 1.389, 13.284], [1.94, 10.631, 15.487], [4.248, 0.737, 14.731], [4.772, 7.032, 16.122], [6.457, 1.991, 14.898], [3.815, 0.344, 16.729], [10.693, 1.422, 14.629], [5.031, 3.549, 18.703], [9.122, 3.735, 16.864], [9.126, 4.766, 13.235], [9.895, 7.91, 10.652], [4.75, 6.861, 18.538], [2.292, 5.254, 20.593], [4.409, 7.275, 14.167], [10.916, 5.386, 16.914], [7.367, 10.647, 14.379], [3.623, 3.996, 16.768], [8.359, 2.422, 15.67], [9.988, 7.132, 18.683], [4.734, 10.62, 18.734], [8.677, 7.012, 16.437], [7.565, 1.745, 20.458]]}, "run_times": ["melt and quench of 2 cells with the learned potential PET-MAD, 64 runs (166 atoms): 2,964 to 5,564 s each on 4 vCPUs (AMD EPYC).", "r²SCAN relaxation, 128 runs (166 atoms): 110 to 725 s each on 16 vCPUs (AMD EPYC, Intel Xeon).", "HSE06 single point, 4 runs (166 atoms): 494 to 808 s each on 16 vCPUs (AMD EPYC, Intel Xeon)."]}